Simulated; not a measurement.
{"formula": "WMoTe2Se2", "space_group": "P-6m2", "property": "point defect", "of": {"defect": "Re on Mo's site"}, "method": {"name": "r²SCAN+rVV10 supercell at one k-point, searched from several starting structures in PBEsol, corrected for its size, and set against HSE06's band edges", "program": "VASP 6.6.1, with our DFT code for the band edges and the permittivity, and pydefect 0.10.1 for the correction"}, "notes": ["Charges from +3 to +1 were calculated, in a supercell of 54 atoms whose images lie 10.2 Å apart. There, at one mean-value k-point, away from Γ, VASP relaxed ten defect structures with PBEsol, and then, with r²SCAN+rVV10, the best at each charge that the defect held. A relaxation stops, often at its first step in the second functional, once it is predicted to gain under 4 meV more in the first or 8 meV in the second, and that gain is counted. One that runs out of steps may have up to 50 meV left. The size correction (after Kumagai and Oba) uses a static permittivity of 7.5 to 18.2 by axis.", "Each charge's spin was chosen at a k-point that splits degenerate levels, and in PBEsol unless another came close there, so a higher one may be the true one. Only the nearest neighbours are listed, so longer bonds may be left out.", "Spin–orbit coupling is left out, though it is strong in the 5d shell of Re, so any level or spin that involves that shell is less sure.", "The remaining notes are on the crystal's structure and ground state.", "Without spin–orbit coupling, a narrow gap in r²SCAN+rVV10 of a compound of Sb, Te, Hg or Tl can be too wide as well as too narrow.", "With spin–orbit coupling a gap in r²SCAN+rVV10 is usually too narrow, so it needn't be nearer the real one than the gap without."], "caution": "Some of these results are doubtful; see the notes after them.", "structure": {"cell": {"a": 3.412, "c": 13.708}, "sites": [["W", "1a", 0, 0, 0], ["Mo", "1d", "1/3", "2/3", 0.5], ["Te", "2g", 0, 0, 0.3655], ["Se", "2h", "1/3", "2/3", 0.1187]], "relaxed_in": "r²SCAN+rVV10", "starting_structure": "a calculated one from the Alexandria database"}, "values": {"host_band_gap_eV": 1.06, "stable_charges": [1, 0], "further_charges_may_be_stable": true, "transition_levels": [{"charges": "+1/0", "above_valence_band_eV": 1.02, "below_conduction_band_eV": 0.03, "kind": "shallow donor"}], "formation_energy_with_fermi_level_at_valence_band_top_eV": {"+1": -0.03, "0": 1.0}, "formation_energy_with_fermi_level_in_mid_gap_eV": 0.5, "growth_for_these_energies": {"favours_the_defect": "most", "chemical_potentials_from_elements_at_0_K_eV": {"Re": -0.15, "Mo": -0.54}, "in_equilibrium_with": ["the phases into which the crystal would decompose, in its place", "solid MoTe₂ from the Materials Project", "solid Re₂Te₅", "solid MoRe₂Te₄ from our own calculations"]}}, "ground_state": {"method": "r²SCAN+rVV10", "program": "our DFT code", "energy_above_hull_meV_per_atom": 35, "magnetic_order": "none"}, "notes_on_the_results": {"notes": ["Aligned by the mean electrostatic potential, HSE06's valence-band top lies 0.18 eV below r²SCAN+rVV10's, and its conduction-band bottom 0.11 eV above r²SCAN+rVV10's, whose gap is 0.76 eV with the supercell's settings. These values leave out spin–orbit coupling, which narrows the ground state's gap by 0.13 eV. Unless it is said below, a deep level stays put while those edges move, so its depth changes by that edge's shift.", "The level (+1/0) is shallow: no supercell had that charge, and a hydrogen-like model with a calculated band mass of 0.46 free-electron masses binds it by roughly 0.034 eV.", "At a charge of +1, it has 6 Te at 2.68 Å, where Mo had 6 Te at 2.70 Å.", "These energies put the crystal 35 meV per atom above its competing phases of other formulas, so it is taken as level with them, which narrows the chemical potentials' range or fixes them.", "Where Re has a partly filled d or f shell, its levels are less sure, since r²SCAN misplaces such a shell. No run was made at a charge of 0, so a deeper state there isn't ruled out. No run was made at a negative charge, since the search stops where PBEsol shows no level of the defect's own for more electrons, so such a state isn't ruled out.", "With the Fermi level less than 0.03 eV above the valence-band top its energy is below zero, so it would form until it had pushed the Fermi level back."], "on_the_method": {"known_error": "Twenty donors' levels were 0.15 eV from measured ones on average, but the seven deeper than 0.1 eV were 0.4 off and the worst 1.4; formation energies were 0.5 eV off for Schottky and Frenkel pairs, nearly all in halides, and a like calculation of neutral oxygen vacancies was 0.8 eV off."}}, "run_times": {"this_property": ["Our DFT code, r²SCAN single point, 2 runs (6 atoms): 8 s (98 k-points) and 11 s (363 k-points) on 4 vCPUs (AMD EPYC).", "Our DFT code, r²SCAN single point with band energies, 2 runs (6 atoms, 243 k-points): 10 s (bands at 18 k-points) and 21 s (bands at 98 k-points) on 4 vCPUs (AMD EPYC).", "Our DFT code, HSE06 single point with band energies (6 atoms, 128 k-points, bands at 3 k-points): 1.7 min on 16 vCPUs (Intel Xeon).", "Our DFT code, HSE06 single point (6 atoms, 128 k-points): 29 s on 16 vCPUs (AMD EPYC).", "Our DFT code, r²SCAN single point with band energies (6 atoms, 243 k-points, bands at 4 k-points): 10 s on 4 vCPUs (Intel Xeon).", "Our DFT code, r²SCAN DFPT Γ-point phonons, permittivity and Born charges with their ground state (6 atoms, 363 k-points, further k-points of its own for the field's response): 38 s on 16 vCPUs (AMD EPYC).", "pydefect, finite-size charge corrections, 11 runs: 2 to 4 s each on 4 vCPUs (AMD EPYC), summing to 31 s.", "Its runs, timed or not, include those on the perfect crystal, and any on an element, but not those behind its hull of competing phases."]}}